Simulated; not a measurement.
{"formula": "SrZnGe2O6", "space_group": "C2/c", "property": "electric field gradients and quadrupole couplings", "method": {"name": "r²SCAN", "program": "dft", "known_error": "In our tests on 74 crystals, 83 quadrupole couplings of various elements lay typically 10% from the measured ones, and within 25% four times in five, though small ones can be far off."}, "notes": ["The gradients are for atoms at rest. Vzz is the tensor's principal value of largest size. A coupling is the size of eQVzz/h, for the isotope's tabulated quadrupole moment Q (Stone, IAEA, INDC(NDS)-0833, 2021). A site's number counts its element's sites in the structure's order.", "The remaining notes are on the crystal's structure and ground state.", "The gap in r²SCAN is typically 20 to 30% too narrow, by our tests."], "values": {"sites": {"Sr": {"Vzz_1e21_V_per_m2": 7.97, "asymmetry": 0.07, "isotope": "87Sr", "quadrupole_coupling_size_MHz": 58.8, "highest_NQR_line_MHz": 9.79}, "Zn": {"Vzz_1e21_V_per_m2": -8.59, "asymmetry": 0.21, "Vzz_axis": "at 16° to its shortest bond (to O)", "isotope": "67Zn", "quadrupole_coupling_size_MHz": 25.3, "highest_NQR_line_MHz": 7.54}, "Ge": {"Vzz_1e21_V_per_m2": -6.82, "asymmetry": 0.27, "isotope": "73Ge", "quadrupole_coupling_size_MHz": 32.3, "highest_NQR_line_MHz": 5.35}, "O1": {"Vzz_1e21_V_per_m2": 10.3, "asymmetry": 0.59, "isotope": "17O", "quadrupole_coupling_size_MHz": 6.38, "highest_NQR_line_MHz": 1.81}, "O2": {"Vzz_1e21_V_per_m2": 9.39, "asymmetry": 0.38, "isotope": "17O", "quadrupole_coupling_size_MHz": 5.81, "highest_NQR_line_MHz": 1.7}, "O3": {"Vzz_1e21_V_per_m2": 13.2, "asymmetry": 0.35, "isotope": "17O", "quadrupole_coupling_size_MHz": 8.14, "highest_NQR_line_MHz": 2.39}}}, "structure": {"cell": {"a": 10.23, "b": 10.454, "c": 5.773, "beta": 110.64}, "sites": [["Sr", "4e", 0, 0.1131, 0.25], ["Zn", "4e", 0, 0.7703, 0.25], ["Ge", "8f", 0.1912, 0.4209, 0.1859], ["O", "8f", 0.1077, 0.278, 0.077], ["O", "8f", 0.1265, 0.0899, 0.697], ["O", "8f", 0.1441, 0.4628, 0.4464]], "relaxed_in": "r²SCAN", "starting_structure": "a calculated one from the Alexandria database"}, "ground_state": {"method": "r²SCAN", "program": "dft", "energy_above_hull_meV_per_atom": 67, "magnetic_order": "none"}, "run_times": {"this_property": ["r²SCAN single point with electric field gradients (20 atoms, 144 k-points): 9 s on 16 vCPUs (AMD EPYC)."]}}